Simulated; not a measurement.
{"formula": "K4Mg2PbSn", "space_group": "Amm2", "property": "refractive index and optical absorption", "method": {"name": "r²SCAN by independent particles, moved to HSE06's gap, without excitons, local fields, phonons or spin–orbit coupling", "program": "dft", "known_error": "In our tests on 54 crystals with direct gaps over 1.2 eV, it missed the refractive index measured below the gap by 3% on average, while Abbe numbers were about a quarter too high, and absorption near the edge was often only half the measured."}, "notes": ["If p, d or f levels of Pb form a band edge, spin–orbit coupling mixes them, which can shrink the spread between polarisations.", "The remaining notes are on the crystal's structure and ground state.", "Without spin–orbit coupling, the gap in r²SCAN of a compound of Pb, Bi or Po can be far wider than the real one, as it is in PbTe and Bi₂Te₃."], "caution": "Some of these results are doubtful; see the notes after them.", "structure": {"cell": {"a": 6.512, "b": 11.063, "c": 8.783}, "sites": [["K", "4d", 0, 0.1703, 0], ["K", "4e", 0.5, 0.172, 0.2743], ["Mg", "4c", 0.2509, 0, 0.6403], ["Pb", "2a", 0, 0, 0.3776], ["Sn", "2b", 0.5, 0, 0.8985]], "relaxed_in": "r²SCAN", "starting_structure": "a calculated one from the Open Quantum Materials Database"}, "values": {"refractive_index_at_long_wavelengths": 3.62, "electronic_permittivity": 13.1, "refractive_index_at_589_nm": 2.69, "refractive_index_at_589_nm_by_polarisation": {"along a": 3.18, "along b": 1.97, "along c": 2.87}, "birefringence_at_long_wavelengths": 0.792, "birefringence_at_589_nm": 1.218, "abbe_number": null, "onset_of_direct_absorption_at_1_per_μm_eV": 0.64, "onset_above_band_gap_eV": 0.4, "onset_of_direct_absorption_at_10_per_μm_eV": 1.31, "direct_absorption_at_589_nm_per_μm": 76, "efficiency_of_an_ideal_solar_cell_0.5_μm_thick_by_direct_absorption_percent": 2.2}, "ground_state": {"method": "r²SCAN", "program": "dft", "energy_above_hull_meV_per_atom": 0, "magnetic_order": "none"}, "notes_on_the_results": {"notes": ["Every transition is moved up by 0.01 eV, which makes the least direct gap 0.53 eV, as in HSE06. The band gap in HSE06 is 0.24 eV, and without phonons nothing is absorbed between the two.", "The transition across r²SCAN's least direct gap, at Γ, is allowed: its Kane energy 2|p|²/m is 1.91 eV, as a mean over polarisations (5.7 along a, 0.00 along b and 0.00 along c).", "Some polarisation reaches 1 per μm at 0.56 eV, and at 0.84 eV all of them do, a spread of 0.28 eV. By axis, it is first reached at 0.56 eV along a, 0.63 eV along b and 0.84 eV along c.", "Up to 8 eV, the mean ε₂, smoothed by 0.1 eV, has peaks of 24 at 1.8 eV, 6.9 at 3.2 eV and 6.2 at 3.9 eV.", "Light of 589 nm lies above the direct gap, so the index there is the real part of a complex one, which we haven't tested and which can change fast with the wavelength. The mean index doesn't rise from 656 nm to 486, where it is 3.70 and 1.38, so it has no Abbe number.", "Sunlight (AM1.5G) offers 69.0 mA/cm² above the band gap of 0.24 eV, of which a film 500 nm thick on a mirror, with no reflection at its front, absorbs 61.9 by direct transitions. With only the radiative loss of a perfect absorber with that gap, a film's efficiency would be 2.2%.", "Spin–orbit coupling, which is left out, narrows the least direct gap by 0.14 eV, and may move the onsets by as much. A solar cell's efficiency could be far from this one.", "The onsets share the error of HSE06's gap. In our tests on 27 semiconductors to which it gave under 1 eV, HSE06 missed the measured gap by 0.2 eV on average."]}, "run_times": {"this_property": ["HSE06 single point with band energies, 2 runs (8 atoms, 54 k-points): 33 s (bands at 6 k-points) and 39 s (bands at 4 k-points) on 16 vCPUs (Intel Xeon).", "r²SCAN single point with independent-particle optics (8 atoms, 96 k-points, 24-point k-mesh for the optics, 96 bands, k·p interpolation between the k-points): 30 s on 4 vCPUs (AMD EPYC).", "r²SCAN single point with independent-particle optics (8 atoms, 96 k-points, 1 k-point for the optics, 15 empty bands): 14 s on 4 vCPUs (AMD EPYC).", "Together these used 22 vCPU-minutes."]}}